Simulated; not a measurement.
{"formula": "BiN2F5", "space_group": "Immm", "property": "effective masses", "method": {"name": "r²SCAN+rVV10 without spin–orbit coupling or phonons, as the bare bands' conductivity masses, averaged over each edge's carriers at 300 K", "program": "The DFT code and BoltzTraP2 26.3.1", "known_error": "We have no test on bands as narrow as its holes', whose masses depend strongly on the functional, and whose real carriers often hop as small polarons, while in our tests the electrons' masses of 12 semiconductors were 8% off HSE06's."}, "notes": ["A carrier's mass is the harmonic mean over directions.", "The distance to the next band is the least at one k-point, among the states within 0.1 eV of the edge.", "Spin–orbit coupling on its heavy atoms can change the masses markedly.", "Values are capped at 50 mₑ. A heavier mass is only rough, and the interpolation's noise can make it far too light.", "Coordinates of k are in the reciprocal axes of the conventional cell."], "caution": "Some of these results are doubtful; see the notes after them.", "values": {"electron_mass_mₑ": 1.6, "electron_masses_by_direction_mₑ": {"along a": 0.98, "along c": 2.0, "along b": 2.8}, "electron_density_of_states_mass_mₑ": 1.7, "effective_density_of_conduction_states_at_300_K_per_cm3": 5.5e+19, "conduction_bottom_at": "Γ", "distance_to_the_next_conduction_band_eV": "over 5", "hole_mass_mₑ": 10, "hole_masses_by_direction_mₑ": {"along b": 3.8, "along c": "over 50", "along a": "over 50"}, "hole_density_of_states_mass_mₑ": 27, "effective_density_of_valence_states_at_300_K_per_cm3": 3.4e+21, "valence_top_at": "near k = (0.23, 0.5, 0.44)", "distance_to_the_next_valence_band_eV": 0.0}, "structure": {"cell": {"a": 4.274, "b": 7.269, "c": 8.795}, "sites": [["Bi", "2a", 0, 0, 0], ["N", "4h", 0, 0.0752, 0.5], ["F", "2b", 0, 0.5, 0.5], ["F", "8l", 0, 0.1897, 0.1587]], "relaxed_in": "r²SCAN+rVV10", "starting_structure": "a calculated one from the Alexandria database"}, "ground_state": {"method": "r²SCAN+rVV10", "program": "dft", "energy_above_hull_meV_per_atom": 62, "magnetic_order": "none"}, "notes_on_the_results": {"notes": ["Electrons, whose edge lies at Γ: 0.98 mₑ along a, 2.04 along c and 2.81 along b, with a harmonic mean of 1.61. Their density-of-states mass, with all bands and valleys, is 1.68 mₑ. At the edge's own wavevector, the next band lies 5.60 eV higher. Among the states within 0.1 eV of the edge, that vertical distance falls to about 5.48 eV.", "Holes, whose edge lies at a point near k = (0.23, 0.5, 0.44): 3.77 mₑ along b, 52 along c and 180 along a, with a harmonic mean of 10.3. Their density-of-states mass, with all bands and valleys, is 26.6 mₑ. At the edge's own wavevector, the next band lies 0.13 eV lower. Among the states within 0.1 eV of the edge, that vertical distance falls to zero.", "HSE06 puts the valence top at zone-boundary point k = (0, 0.5, 0.5), so the holes' masses may differ from these.", "The remaining notes are on the crystal's structure and ground state.", "The crystal's relaxation began in space group P-1 with 8 atoms in the primitive cell, and ended within 0.03 Å of the higher symmetry of space group Immm.", "Spin–orbit coupling narrows the gap in r²SCAN+rVV10 little, if at all. In our tests on such compounds of Pb, Bi or Po, that gap was typically 20 to 30% narrower than HSE06's, which may itself be too wide."]}, "run_times": {"this_property": ["r²SCAN+rVV10 single point with band energies, 2 runs (8 atoms, 72 k-points): 5 s (bands at 1 k-point) and 10 s (bands at 106 k-points) on 4 vCPUs (AMD EPYC).", "r²SCAN+rVV10 single point with band energies, 4 runs (8 atoms, 72 k-points): from 5 s to 10 s (both of those: bands at 320 k-points) on 16 vCPUs (AMD EPYC), summing to 30 s.", "BoltzTraP2, band interpolation and Boltzmann transport (8 atoms, 6 bands, 625 irreducible k-points): 14 s on 4 vCPUs (Intel Xeon).", "Together these used 9.9 vCPU-minutes."]}}